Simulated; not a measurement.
{"formula": "KSCN", "space_group": "Pbcm", "property": "effective masses", "method": {"name": "r²SCAN without spin–orbit coupling or phonons, as the bare bands' conductivity masses, averaged over each edge's carriers at 300 K", "program": "The DFT code and BoltzTraP2 26.3.1", "known_error": "In our tests against HSE06 with spin–orbit coupling, r²SCAN's mean masses were 8% off for the electrons of 12 semiconductors and 13% off for the holes of nine, which were mostly too light."}, "notes": ["A carrier's mass is the harmonic mean over directions.", "The distance to the next band is the least at one k-point, among the states within 0.1 eV of the edge.", "Coordinates of k are in the reciprocal axes of the conventional cell.", "The remaining notes are on the crystal's structure and ground state.", "The gap in r²SCAN is typically 20 to 30% too narrow, by our tests."], "values": {"electron_mass_mₑ": 0.97, "electron_masses_by_direction_mₑ": {"along b": 0.73, "along a": 0.88, "along c": 1.7}, "electron_density_of_states_mass_mₑ": 1.7, "effective_density_of_conduction_states_at_300_K_per_cm3": 5.7e+19, "conduction_bottom_at": "near k = (0.5, 0.47, 0)", "distance_to_the_next_conduction_band_eV": 0.0, "hole_mass_mₑ": 1.7, "hole_masses_by_direction_mₑ": {"along b": 1.0, "along a": 1.3, "along c": 28}, "hole_density_of_states_mass_mₑ": 3.1, "effective_density_of_valence_states_at_300_K_per_cm3": 1.4e+20, "valence_top_at": "Γ", "distance_to_the_next_valence_band_eV": 0.0}, "structure": {"cell": {"a": 6.696, "b": 6.665, "c": 7.517}, "sites": [["K", "4c", 0.1967, 0.25, 0], ["C", "4d", 0.2313, 0.7102, 0.25], ["N", "4d", 0.1104, 0.5813, 0.25], ["S", "4d", 0.3975, 0.8887, 0.25]], "relaxed_in": "r²SCAN", "starting_structure": "a calculated one from the Materials Project"}, "ground_state": {"method": "r²SCAN", "program": "dft", "energy_above_hull_meV_per_atom": 34, "magnetic_order": "none"}, "run_times": {"this_property": ["r²SCAN single point with band energies, 6 runs (16 atoms, 36 k-points): from 6 s (bands at 36 k-points) to 17 s (bands at 320 k-points) on 16 vCPUs (AMD EPYC), summing to 72 s.", "r²SCAN single point with band energies (16 atoms, 36 k-points, bands at 2 k-points): 9 s on 4 vCPUs (AMD EPYC).", "BoltzTraP2, band interpolation and Boltzmann transport (16 atoms, 8 bands, 581 irreducible k-points): 15 s on 4 vCPUs (AMD EPYC).", "Together these used 21 vCPU-minutes."]}}